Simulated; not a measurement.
{"fragment": "Ni(cyclo[C(CHCH3)CHCHCHCH])(EtCp)", "formula": "NiC14H17", "abbreviations": {"EtCp": "ethylcyclopentadienyl, C7H9"}, "face": "NiSi(010)", "about": "Part of a network of reactions for the thermal atomic layer deposition of NiSi on itself. The slab was cut from the crystal at rev-vdW-DF2's lattice (a = 5.156, b = 3.364, c = 5.600 Å), and is 6.7 Å thick, with its lowest 40% of atoms held and Ni and Si outermost. In rev-vdW-DF2 its surface energy is 16% above that of the lowest face that was tried, (111), at chemical potentials midway between those of the film's equilibria with its two neighbouring solids. In rev-vdW-DF2's tests of this slab with Cl, CO and an adatom, a finer k-mesh than the energies' moved an energy of adsorption by up to 0.01 eV (0.9%), a wider cell (where the site was the same) by 0.05 eV (3.9%), and more held layers by 0.03 eV (2.3%), where the percentages are of those energies' mean size. Large adsorbates in the wide cell also shift the top atoms sideways, by up to 0.5 Å, which those tests don't cover. ", "method": "Plane-wave PAW DFT. rev-vdW-DF2 made the structures and vibrations, from starts that learned potentials proposed, and r²SCAN+rVV10, optB88-vdW and RPBE are single points on those structures. optB88-vdW is close kin to rev-vdW-DF2, so their agreement shows little, and RPBE has no dispersion, so it binds large fragments too weakly. A star marks what is adsorbed. Each fragment is alone in its cell on a clean face, where a film that grows is crowded and rough. Energies are electronic, with no zero-point energy unless they say so. The slab is Ni60Si60, with its lowest 48 atoms held, in a cell of 1.73 nm² by 25 Å, with a dipole correction. Its k-mesh is 2×2 shifted for structures and 3×3 shifted for energies, which are extrapolated from a Gaussian smearing of 0.2 eV. Each energy had a search for lower electronic states. rev-vdW-DF2's also tested for a magnet, and the other methods have spin only where it found one. Free molecules and solids were relaxed in rev-vdW-DF2 too, in cells and meshes of their own, and each method has one cutoff for them and the slab. Atoms count as bonded within 1.22 times the sum of their covalent radii plus 0.1 Å, and hollows of different stacking aren't told apart. Wavenumbers are with the slab held still, so by the reduced mass the stretch of a bond to one of its atoms is too low, by up to about half where that atom is much the lighter.", "search": "The learned potential PET-MAD relaxed 112 starts, which were made by docking it at random sites. It then tried 96 changes to the lowest. Another learned potential relaxed 144 more starts. DFT relaxed 3 of the proposed structures.", "known_errors": ["Against 9 binding energies of H, O and small molecules on Ru, Rh and Ir, derived from measurements, the mean absolute error was 0.33 eV (29% of the mean size) in rev-vdW-DF2, 0.49 (43%) in r²SCAN+rVV10, 0.33 (29%) in optB88-vdW and 0.29 (25%) in RPBE. In rev-vdW-DF2, all of them were too strong. RPBE's error is mostly that of NH₃ and two alkanes, which it binds too weakly or not at all. In rev-vdW-DF2, 7 differences between them of over 0.2 eV (0.61 on average) were 25% off, and 100% had the right sign. So rev-vdW-DF2 missed our pass mark (0.2 eV and 25%, with differences under 50% off and 85% right in sign). Trends between faces are barely tested. No measured case had a halogen, a precursor or a large ligand, or was on Mo or a compound.", "In all 26 whole reactions that were checked against tabulated enthalpies (of metal halides, carbonyls and RuO₄), all four methods put the way from the gaseous precursor to the film too far uphill, by a mean 1.6 to 1.9 eV a molecule (47% to 57% of the mean size). Their spread doesn't show this error, and how it's shared among the steps is unknown.", "A random 75 early fragments were searched again, about three times as hard and from another seed. In rev-vdW-DF2 that found a state over 0.1 eV lower (3% of a mean formation energy) in 6 of them, by at most 0.8 eV. The larger ones among them had had about 50 to 65 starts on PET-MAD, where later ones have 112."], "first_starts_that_became_something_else_on_PET-MAD": {"Ni(EtCp)* + cyclo[C(CHCH3)CHCHCHCH]*": 2}, "formation_energy_eV": {"reaction": "Ni(solid) + 14 CH4(g) → Ni(cyclo[C(CHCH3)CHCHCHCH])(EtCp)* + 19.5 H2(g)", "rev-vdW-DF2": 11.79, "r²SCAN+rVV10": 13.06, "optB88-vdW": 11.79, "RPBE": 16.48, "range": "4.69 eV, 35% of their mean size (1.27 eV without RPBE)", "signs": "agree"}, "in_rev-vdW-DF2": {"bonded": "Ni to 2 Ni and 1 Si; C to 1 Si (×5); C to 1 Ni", "bonds_to_the_slab_Å": {"Ni1–Ni(s)": [2.31, 2.45], "Ni1–Si(s)": [2.56], "C10–Si(s)": [1.97], "C12–Si(s)": [1.96], "C22–Si(s)": [1.93], "C25–Ni(s)": [2.26], "C29–Si(s)": [1.97], "C31–Si(s)": [1.93]}, "own_bonds_Å": {"C2–C6": 1.54, "C6–C9": 1.49, "C9–C10": 1.49, "C10–C12": 1.55, "Ni1–C14": 1.97, "C12–C14": 1.51, "Ni1–C16": 2.07, "C9–C16": 1.4, "C14–C16": 1.45, "C18–C22": 1.52, "C22–C24": 1.5, "C24–C25": 1.4, "Ni1–C27": 1.98, "C25–C27": 1.49, "C27–C29": 1.53, "C24–C31": 1.51, "C29–C31": 1.55}, "bader_charge_e": -2.75, "bader_charges_e": {"Ni1": 0.31, "C2": 0.03, "C6": 0.05, "C9": -0.04, "C10": -0.56, "C12": -0.57, "C14": -0.09, "C16": -0.11, "C18": 0.02, "C22": -0.56, "C24": -0.09, "C25": -0.1, "C27": -0.11, "C29": -0.57, "C31": -0.58}, "work_function_eV": {"clean": 5.02, "with_it": 4.01}, "d_band_centre_of_the_bonded_atoms_when_clean_eV": -1.77, "largest_move_of_a_slab_atom_Å": 0.24, "poses_and_their_eV_above_it_on_the_structures_mesh": [["Ni to 2 Ni and 1 Si; C to 1 Si (×5); C to 1 Ni", 0.0], ["Ni to 2 Ni and 1 Si; C to 1 Si (×4)", 0.25]], "structure_Å": "Ni1 0.00 0.00 1.70; C2 -1.56 -4.33 3.73; H3 -2.56 -4.69 3.99; H4 -1.16 -5.01 2.96; H5 -0.92 -4.40 4.62; C6 -1.63 -2.89 3.21; H7 -2.29 -2.88 2.30; H8 -2.12 -2.23 3.95; C9 -0.31 -2.33 2.82; C10 0.54 -2.93 1.76; H11 0.70 -4.02 1.86; C12 1.87 -2.12 1.80; H13 2.60 -2.69 2.41; C14 1.51 -0.89 2.60; H15 2.29 -0.22 2.96; C16 0.31 -1.20 3.36; H17 -0.06 -0.65 4.23; C18 1.05 6.49 2.57; H19 0.16 6.80 1.99; H20 0.71 6.24 3.60; H21 1.71 7.36 2.64; C22 1.78 5.32 1.93; H23 2.74 5.14 2.44; C24 1.00 4.03 1.86; C25 1.44 2.75 2.19; H26 2.43 2.55 2.62; C27 0.29 1.83 2.39; H28 0.20 1.54 3.46; C29 -0.92 2.55 1.79; H30 -1.84 2.44 2.39; C31 -0.49 4.04 1.67; H32 -0.94 4.64 2.49; Si(s) -1.19 1.60 0.09; Ni(s) 0.97 0.68 -0.29; Ni(s) -1.37 -0.66 -0.23; Si(s) -0.39 -2.74 0.02; Si(s) 2.73 -2.20 0.04; Si(s) 2.27 5.30 0.06; Ni(s) 2.13 2.98 0.05; Si(s) -1.12 4.81 0.01"}, "notes_on_the_results": {"doubts": ["It has a ring that lies on the slab, and holds its Ni by only one carbon, so it's well on the way to splitting."]}, "run_times": ["a search for a fragment's poses with the learned potential PET-MAD (152 atoms): 1,912 s on 16 vCPUs (AMD EPYC).", "relaxations with a learned potential, and not DFT (152 atoms): 51 s on one shared H100.", "rev-vdW-DF2 relaxation of a slab, 4 runs (120 to 152 atoms): 128 to 658 s each on 16 vCPUs (AMD EPYC, Intel Xeon).", "rev-vdW-DF2 single point on a slab, with a search for lower electronic states, 3 runs (120 to 152 atoms): 95 to 746 s each on 16 vCPUs (AMD EPYC, Intel Xeon).", "r²SCAN+rVV10 single point on a slab, with a search for lower electronic states, 2 runs (120 to 152 atoms): 472 to 640 s each on 16 vCPUs (Intel Xeon).", "optB88-vdW single point on a slab, with a search for lower electronic states, 2 runs (120 to 152 atoms): 104 to 124 s each on 16 vCPUs (AMD EPYC).", "RPBE single point on a slab, with a search for lower electronic states, 2 runs (120 to 152 atoms): 67 to 119 s each on 16 vCPUs (AMD EPYC, Intel Xeon).", "rev-vdW-DF2 force constants of an adsorbate by finite differences in the DFT code, 6 runs (152 atoms): 1,046 to 1,909 s each on 16 vCPUs (AMD EPYC, Intel Xeon)."]}